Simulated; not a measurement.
{"series": "Exchange of hydroxide, oxide or water for Cl⁻, and a proton, to give Sb(III) with n × chloride, at a net charge of 0", "what_changes": "the number of ligands, n", "about": "These values are gathered from the members' own records, and the series may have further members that aren't given here. A pair of members is compared in the methods that have both. The methods disagree on it if two put it in opposite orders, each by more than any stated margin, and it's otherwise too close to tell if one is within that margin. Signs are counted likewise. A percentage is null where the mean size is within the margin. Agreement between methods doesn't show that they're right.", "quantities": [{"quantity": "log₁₀ K of exchange, with 12 outer waters", "methods_and_checks": ["Single points in def2-TZVPD and SMD water, with any CCSD(T) in a local approximation (DLPNO) and near its basis limit, on B3LYP-D4's structures and vibrations of the lowest forms that a learned potential proposed, at 25 °C. Any CCSD(T) has ωB97M-V's outer waters. All methods share their arrangements, which scatter by about 6 kJ/mol a solute, so small differences between members may be chance. We found too few measured constants of this sort to check it. As a rough guide, this is the check of our binding constants. Against 553 binding constants that were measured, or follow from measured constants, ωB97M-V's values with 12 outer waters were 2.5 powers of ten off on average (50% of their mean size), with a mean error of +1.8."], "members": [{"member": "n = 1", "note": "[Sb(OH)₃] + Cl⁻ + H⁺ ⇌ [SbCl(OH)₂] + H₂O.", "ωB97M-V": -0.2, "PBE0-D3(BJ)": -0.8, "r²SCAN-D4": -2.3, "CCSD(T)": 0.4}, {"member": "n = 2", "note": "[SbCl(OH)₂] + Cl⁻ + H⁺ ⇌ [SbCl₂(OH)(H₂O)].", "ωB97M-V": 0.8, "PBE0-D3(BJ)": 0.3, "r²SCAN-D4": -0.1, "CCSD(T)": 1.8}, {"member": "n = 3", "note": "[SbCl₂(OH)(H₂O)] + Cl⁻ + H⁺ ⇌ [SbCl₃(H₂O)] + H₂O.", "ωB97M-V": -2.4, "PBE0-D3(BJ)": -3.3, "r²SCAN-D4": -4.4, "CCSD(T)": -0.6}], "agreement": {"margin": 0.5, "all methods": {"on_each_member's_sign": {"agree": 1, "disagree": 0, "too_close_to_tell": 2}, "on_each_pair's_order": {"agree": 3, "disagree": 0}}, "PBE0-D3(BJ) against ωB97M-V": {"on_each_member's_sign": {"agree": 1, "disagree": 0, "too_close_to_tell": 2}, "on_each_pair's_order": {"agree": 3, "disagree": 0}, "mean_difference": -0.667, "mean_absolute_difference_as_percent_of_the_mean_size": 58.8, "mean_absolute_difference_in_changes_between_members_as_percent_of_their_mean_size": 12.5}, "r²SCAN-D4 against ωB97M-V": {"on_each_member's_sign": {"agree": 1, "disagree": 0, "too_close_to_tell": 2}, "on_each_pair's_order": {"agree": 3, "disagree": 0}, "mean_difference": -1.67, "mean_absolute_difference_as_percent_of_the_mean_size": 147.1, "mean_absolute_difference_in_changes_between_members_as_percent_of_their_mean_size": 37.5}, "CCSD(T) against ωB97M-V": {"on_each_member's_sign": {"agree": 2, "disagree": 0, "too_close_to_tell": 1}, "on_each_pair's_order": {"agree": 3, "disagree": 0}, "mean_difference": 1.13, "mean_absolute_difference_as_percent_of_the_mean_size": 100.0, "mean_absolute_difference_in_changes_between_members_as_percent_of_their_mean_size": 37.5}}}, {"quantity": "log₁₀ K of exchange, with no outer waters", "methods_and_checks": ["Single points in def2-TZVPD and SMD water, with any CCSD(T) in a local approximation (DLPNO) and near its basis limit, on B3LYP-D4's structures and vibrations of the lowest forms that a learned potential proposed, at 25 °C. Each species' form was chosen by ωB97M-V, allowing for outer waters, and so needn't be its lowest without them, or in another method. We found too few measured constants of this sort to check it. As a rough guide, this is the check of our binding constants. Against 553 binding constants that were measured, or follow from measured constants, ωB97M-V's values with no outer waters were 9.3 powers of ten off on average (185% of their mean size), with a mean error of +9.3."], "members": [{"member": "n = 1", "note": "[Sb(OH)₃] + Cl⁻ + H⁺ ⇌ [SbCl(OH)₂] + H₂O.", "ωB97M-V": 5.9, "PBE0-D3(BJ)": 9.6, "r²SCAN-D4": 7.8, "LC-ωPBE-D3(BJ)": 9.1, "CCSD(T)": 8.1}, {"member": "n = 2", "note": "[SbCl(OH)₂] + Cl⁻ + H⁺ ⇌ [SbCl₂(OH)(H₂O)].", "ωB97M-V": 4.8, "PBE0-D3(BJ)": 8.7, "r²SCAN-D4": 7.8, "LC-ωPBE-D3(BJ)": 7.2, "CCSD(T)": 7.4}, {"member": "n = 3", "note": "[SbCl₂(OH)(H₂O)] + Cl⁻ + H⁺ ⇌ [SbCl₃(H₂O)] + H₂O.", "ωB97M-V": 4.2, "PBE0-D3(BJ)": 8.2, "r²SCAN-D4": 6.3, "LC-ωPBE-D3(BJ)": 7.4, "CCSD(T)": 7.7}], "agreement": {"margin": 0.5, "all methods": {"on_each_member's_sign": {"agree": 3, "disagree": 0}, "on_each_pair's_order": {"agree": 0, "disagree": 0, "too_close_to_tell": 3}}, "PBE0-D3(BJ) against ωB97M-V": {"on_each_member's_sign": {"agree": 3, "disagree": 0}, "on_each_pair's_order": {"agree": 2, "disagree": 0, "too_close_to_tell": 1}, "mean_difference": 3.87, "mean_absolute_difference_as_percent_of_the_mean_size": 77.9, "mean_absolute_difference_in_changes_between_members_as_percent_of_their_mean_size": 17.6}, "r²SCAN-D4 against ωB97M-V": {"on_each_member's_sign": {"agree": 3, "disagree": 0}, "on_each_pair's_order": {"agree": 2, "disagree": 0, "too_close_to_tell": 1}, "mean_difference": 2.33, "mean_absolute_difference_as_percent_of_the_mean_size": 47.0, "mean_absolute_difference_in_changes_between_members_as_percent_of_their_mean_size": 64.7}, "LC-ωPBE-D3(BJ) against ωB97M-V": {"on_each_member's_sign": {"agree": 3, "disagree": 0}, "on_each_pair's_order": {"agree": 2, "disagree": 0, "too_close_to_tell": 1}, "mean_difference": 2.93, "mean_absolute_difference_as_percent_of_the_mean_size": 59.1, "mean_absolute_difference_in_changes_between_members_as_percent_of_their_mean_size": 47.1}, "CCSD(T) against ωB97M-V": {"on_each_member's_sign": {"agree": 3, "disagree": 0}, "on_each_pair's_order": {"agree": 1, "disagree": 0, "too_close_to_tell": 2}, "mean_difference": 2.77, "mean_absolute_difference_as_percent_of_the_mean_size": 55.7, "mean_absolute_difference_in_changes_between_members_as_percent_of_their_mean_size": 76.5}}}, {"quantity": "the product's shortest bond from the centre to that ligand, in Å", "methods_and_checks": ["B3LYP-D4 in C-PCM water, with no outer waters. Each species' form was chosen by ωB97M-V, allowing for outer waters, and so needn't be its lowest without them, or in another method."], "members": [{"member": "n = 1", "note": "In [SbCl(OH)₂].", "B3LYP-D4": 2.468}, {"member": "n = 2", "note": "In [SbCl₂(OH)(H₂O)].", "B3LYP-D4": 2.451}, {"member": "n = 3", "note": "In [SbCl₃(H₂O)].", "B3LYP-D4": 2.424}]}]}